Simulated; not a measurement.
{"formula": "SrRhAlSi2", "space_group": "I-4m2", "property": "relaxed structure and formation energy", "method": {"name": "r²SCAN", "program": "dft", "known_error": "On alloys and other crystals with few anions or none in our tests, it missed measured formation enthalpies by 0.05 eV per atom and volumes by 1.5% on average. Its competing phases and elements may have used any of our builds. Put on one zero, their energies agreed within 0.13 meV per atom in nine of ten, but about one magnetic run in fifty ended in another state."}, "notes": ["A learned potential took the relaxation's first steps, and DFT finished it. No distortion of lower symmetry was looked for, except any that an order of spins or orbitals brings, so the crystal may be unstable against one.", "The hull is built from a list of measured and predicted phases of these elements, in the same method. Most of those were relaxed by a learned potential and then loosely by DFT, which in a few left the potential's cell as it was.", "In our tests the cohesive energies of 22 transition metals missed by 0.4 eV per atom on average, and a compound carries its elements' errors in proportion.", "The states at the Fermi level are averaged over about 0.1 eV.", "The formation energy is relative to fcc Sr (ferromagnetic in r²SCAN, unlike the real metal; the moments lower that metal by about 8 meV per Sr atom), fcc Rh, fcc Al and diamond Si.", "Our list of phases has no other structure of this formula, so none was compared."], "structure": {"cell": {"a": 4.104, "c": 10.751}, "sites": [["Sr", "2a", 0, 0, 0], ["Rh", "2c", 0, 0.5, 0.25], ["Al", "2d", 0, 0.5, 0.75], ["Si", "4e", 0, 0, 0.3821]], "relaxed_in": "r²SCAN", "before_relaxation": {"source": "a calculated one from the Alexandria database", "space_group": "I-4m2", "cell": {"a": 4.126, "c": 10.768}, "sites": [["Sr", "2a", 0, 0, 0], ["Rh", "2c", 0, 0.5, 0.25], ["Al", "2d", 0, 0.5, 0.75], ["Si", "4e", 0, 0, 0.3829]]}}, "values": {"formation_energy_eV_per_atom": -0.658, "energy_above_hull_meV_per_atom": 63, "cohesive_energy_eV_per_atom": 4.69, "band_gap_eV": 0.0, "states_at_fermi_level_per_eV_per_atom": 0.27, "unenhanced_sommerfeld_coefficient_mJ_per_K2_per_mol_of_atoms": 0.63, "density_g_per_cm3": 5.02, "volume_Å3_per_atom": 18.11, "magnetic_order": "none", "dimensions_of_bonding": 3, "is_polar": false, "nearest_neighbours_Å": {"Al–Si": 2.5, "Rh–Si": 2.5, "Sr–Si": 3.17}, "neighbours": {"Sr": "8 Si at 3.17 Å, 4 Rh at 3.38 Å and 4 Al at 3.38 Å", "Rh": "4 Si at 2.50 Å, 4 Al at 2.90 Å and 4 Sr at 3.38 Å", "Al": "4 Si at 2.50 Å, 4 Rh at 2.90 Å and 4 Sr at 3.38 Å", "Si": "2 Rh at 2.50 Å, 2 Al at 2.50 Å, 1 Si at 2.53 Å and 4 Sr at 3.17 Å"}, "lowest_mixture_of_other_formulas": [{"formula": "SrSi2", "space_group": "P4_132", "share_of_atoms": 0.6, "formation_energy_eV_per_atom": -0.424, "structure_is_from": "the Materials Project"}, {"formula": "RhAl", "space_group": "Pm-3m", "share_of_atoms": 0.4, "formation_energy_eV_per_atom": -1.167, "structure_is_from": "the Materials Project"}], "energy_above_that_mixture_meV_per_atom": 63}, "notes_on_the_results": {"notes": ["No lower state came from starting with parallel or opposed spins.", "Its electrons could fill whole bands, but these overlap the next by at least 1.91 eV."]}, "run_times": {"relaxation_and_ground_state": ["The learned potential PET-MAD, first guess at the structure, which DFT may not use (5 atoms): 16 s on 4 vCPUs (AMD EPYC).", "r²SCAN single point, 9 runs: from 6 s (5 atoms, 400 k-points, light settings) to 14 s (10 atoms, 196 k-points, spin-polarised, light settings) on 4 vCPUs (AMD EPYC), summing to 82 s.", "r²SCAN single point (10 atoms, 288 k-points, spin-polarised, light settings): 10 s on 16 vCPUs (AMD EPYC).", "r²SCAN relaxation (5 atoms, 400 k-points, 5 steps): 12 s on 4 vCPUs (AMD EPYC).", "r²SCAN single point with band energies (5 atoms, 512 k-points, bands at 210 k-points): 15 s on 4 vCPUs (AMD EPYC).", "Together these used 11 vCPU-minutes."]}}